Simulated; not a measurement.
{"material": "amorphous Al₈₅Ge₁₀La₅ oxide", "family": "optical oxide films and glasses", "design": {"base": "Al", "second": "La", "second_percent": 5, "third": "Ge", "third_percent": 10, "fourth": null, "fourth_percent": 0}, "nominal_atomic_percent": {"Al": 33.33, "Ge": 3.92, "La": 1.96, "O": 60.78}, "method": "One cell of this glass, which learned potentials quenched from the melt and DFT then relaxed. One cell's values scatter about the glass's. Springs kept the hot anions from pairing. So fast a quench leaves more disorder than a real glass has, and the composition may really crystallise or unmix. VASP then calculated the cells in r²SCAN+rVV10 at one k-point, without spin. A cell counts as relaxed if no force is over 0.15 eV/Å. A learned potential proposes how the ions follow a strain or a field, and directions in which it slides are pinned. That can leave one cell's modulus a fifth too high. The moduli are Voigt's averages, an upper bound. Neighbours are counted within 1.32 times the cation's usual distance to its three nearest anions, and their means are over the cations. The mean bond length averages each kind of bond's median. The formation energy is from the elements' crystals and molecules, whose runs had their own cutoff and k-meshes, with no correction. The electrons' responses are plain r²SCAN's. The spectrum is of independent electrons on a finer mesh, with the empty bands raised by HSE06's shift. Tauc's line is fitted where α is 30,000 to 200,000 per cm, and no gap is given where it ends well below the cells' lowest transitions. The index is at 633 nm, from ε∞ in a finite field, with that spectrum's dispersion.", "check_against_measurements": {"summary": "Against measurements on dense films and bulk glasses of oxides and oxynitrides, this method's mean error, and its root-mean-square error in a change, were: density 1% low and 5% (45 cases); Young's modulus 18% low and 21% (29 cases); index 1% high and 3% (34 cases); dielectric constant κ 3% low and 37% (76 cases); Tauc gap 13% low and 23% (31 cases, and 1 with no value). Over amorphous materials of all sorts, they were 1% high and 2% for 50 bond lengths, and 1% high and 13% for 53 coordination numbers. No formation energy or thermal conductivity was compared.", "properties": {"density": {"bar": "met", "least_change_taken_as_resolved": "12%"}, "Young's modulus": {"bar": "missed, with an error in a change of 21% (23% among films), against a bar of 11% and 64% for predicting no change", "least_change_taken_as_resolved": "26%"}, "refractive index": {"bar": "missed, with an error in a change of 4.1% among films, against a bar of 3.5% and 19% for predicting no change", "least_change_taken_as_resolved": "7%"}, "dielectric constant κ": {"bar": "missed, with an error in a change of 37% (45% among films), against a bar of 15% and 90% for predicting no change", "least_change_taken_as_resolved": "57%"}, "Tauc gap": {"bar": "missed, with an error in a change of 23%, against a bar of 9% and 39% for predicting no change", "least_change_taken_as_resolved": "26%"}, "mean bond length": {"bar": "missed, with an error in a change of 2.7% among films, against a bar of 2% and 22% for predicting no change", "least_change_taken_as_resolved": "4%"}, "mean coordination number": {"bar": "missed, with an error in a change of 13% (15% among films), against a bar of 10% and 69% for predicting no change", "least_change_taken_as_resolved": "17%"}}}, "atoms_in_the_cell": {"Al": 34, "Ge": 4, "La": 2, "O": 62}, "density_g_per_cm3": 3.489, "youngs_modulus_gpa": 123.355, "mean_coordination": 4.55, "mean_bond_length_angstrom": 1.852, "formation_energy_ev_per_atom": -3.085, "bulk_modulus_gpa": 107.268, "shear_modulus_gpa": 47.142, "failures": [], "structure_from_the_learned_potential": {"cubic_cell_side_angstrom": 10.571, "positions_angstrom": {"Al": [[8.446, 0.841, 9.168], [0.705, 7.157, 0.032], [9.28, 6.952, 7.783], [1.265, 9.866, 9.891], [8.196, 9.191, 6.68], [9.868, 2.961, 3.542], [1.608, 7.974, 8.004], [9.351, 5.077, 1.893], [5.707, 10.214, 8.125], [10.516, 10.163, 6.964], [4.927, 5.295, 9.007], [4.044, 8.269, 9.929], [6.39, 2.583, 7.293], [6.473, 9.676, 0.364], [1.562, 1.184, 2.096], [0.023, 8.972, 1.778], [6.898, 0.455, 5.298], [9.719, 10.301, 3.91], [4.199, 1.291, 3.996], [8.078, 6.631, 0.335], [2.013, 9.104, 5.008], [5.482, 3.164, 0.628], [7.813, 1.457, 1.987], [3.859, 3.807, 5.761], [3.817, 0.57, 0.767], [2.408, 7.546, 2.975], [6.374, 6.719, 6.385], [5.05, 8.834, 4.242], [3.412, 5.595, 0.848], [3.736, 6.874, 6.551], [7.518, 8.716, 2.448], [8.328, 4.598, 5.926], [1.978, 5.079, 8.949], [4.027, 2.452, 8.676]], "Ge": [[9.921, 2.523, 0.361], [0.937, 2.318, 8.202], [7.875, 4.182, 9.097], [1.558, 1.698, 5.33]], "La": [[0.836, 5.358, 5.256], [5.605, 5.327, 3.245]], "O": [[5.469, 0.044, 4.272], [9.899, 8.437, 6.829], [8.116, 6.053, 9.226], [3.392, 1.144, 2.407], [9.31, 3.992, 10.131], [10.437, 9.087, 0.048], [1.304, 7.532, 4.33], [2.886, 0.589, 5.084], [1.14, 9.775, 8.163], [1.343, 7.833, 1.642], [4.454, 4.315, 1.387], [7.641, 7.589, 7.184], [2.169, 3.247, 5.901], [3.54, 6.399, 2.406], [9.084, 3.253, 1.921], [4.686, 9.574, 0.514], [4.531, 1.892, 10.411], [6.548, 9.93, 6.649], [0.802, 4.026, 8.226], [9.208, 8.832, 2.85], [6.458, 2.517, 1.867], [0.217, 7.035, 8.827], [5.091, 7.694, 5.591], [0.498, 10.13, 5.196], [8.936, 10.539, 7.702], [0.552, 10.397, 2.634], [10.335, 1.572, 9.312], [7.001, 5.546, 5.187], [9.786, 6.498, 0.847], [2.129, 0.241, 0.479], [7.383, 4.249, 7.383], [7.63, 5.612, 1.741], [5.155, 6.202, 7.556], [10.489, 4.827, 3.19], [2.276, 8.304, 9.762], [2.456, 6.323, 7.791], [6.96, 2.084, 5.754], [7.596, 2.341, 8.742], [3.527, 5.499, 5.384], [8.703, 1.198, 0.423], [7.043, 10.367, 1.891], [2.489, 1.684, 8.501], [2.571, 8.332, 6.495], [6.215, 7.97, 3.268], [4.502, 2.973, 4.369], [3.339, 8.886, 3.743], [4.775, 3.507, 7.258], [5.219, 1.295, 7.956], [3.525, 4.21, 9.282], [4.696, 8.899, 8.504], [0.938, 2.128, 3.729], [0.416, 1.461, 6.705], [8.333, 9.973, 5.029], [0.901, 2.484, 1.1], [9.547, 5.696, 6.597], [6.179, 4.245, 9.837], [8.938, 1.285, 3.379], [6.973, 10.341, 9.435], [1.815, 5.69, 0.043], [4.456, 6.563, 10.254], [7.318, 8.158, 0.707], [9.422, 3.55, 5.112]]}}, "structure_relaxed_by_dft": {"cubic_cell_side_angstrom": 10.564, "positions_angstrom": {"Al": [[8.436, 0.834, 9.166], [0.702, 7.15, 0.029], [9.279, 6.942, 7.779], [1.259, 9.866, 9.885], [8.19, 9.18, 6.677], [9.872, 2.956, 3.535], [1.6, 7.976, 7.994], [9.334, 5.048, 1.859], [5.699, 10.206, 8.119], [10.502, 10.16, 6.963], [4.922, 5.302, 9.016], [4.031, 8.27, 9.926], [6.391, 2.585, 7.279], [6.468, 9.671, 0.372], [1.564, 1.19, 2.094], [0.028, 8.963, 1.781], [6.905, 0.455, 5.287], [9.723, 10.291, 3.912], [4.202, 1.292, 3.989], [8.068, 6.627, 0.329], [2.033, 9.131, 5.004], [5.481, 3.161, 0.631], [7.816, 1.466, 2.001], [3.84, 3.804, 5.762], [3.812, 0.577, 0.764], [2.419, 7.561, 2.968], [6.365, 6.708, 6.386], [5.056, 8.826, 4.243], [3.401, 5.595, 0.859], [3.729, 6.877, 6.553], [7.52, 8.707, 2.453], [8.328, 4.589, 5.917], [1.977, 5.075, 8.941], [4.032, 2.456, 8.663]], "Ge": [[9.911, 2.508, 0.36], [0.942, 2.313, 8.201], [7.874, 4.178, 9.088], [1.541, 1.68, 5.327]], "La": [[0.831, 5.376, 5.213], [5.603, 5.297, 3.241]], "O": [[5.467, 0.043, 4.274], [9.899, 8.431, 6.823], [8.12, 6.051, 9.213], [3.39, 1.145, 2.405], [9.293, 4.0, 10.159], [10.428, 9.08, 0.051], [1.31, 7.559, 4.321], [2.887, 0.574, 5.079], [1.137, 9.776, 8.159], [1.351, 7.83, 1.634], [4.444, 4.31, 1.377], [7.637, 7.578, 7.18], [2.155, 3.237, 5.901], [3.54, 6.393, 2.417], [9.057, 3.221, 1.927], [4.677, 9.572, 0.517], [4.527, 1.898, 10.4], [6.548, 9.931, 6.644], [0.789, 4.023, 8.244], [9.209, 8.823, 2.853], [6.441, 2.505, 1.878], [0.213, 7.035, 8.821], [5.088, 7.691, 5.596], [0.505, 10.148, 5.198], [8.926, 10.523, 7.707], [0.561, 10.389, 2.634], [10.328, 1.566, 9.314], [6.996, 5.543, 5.183], [9.775, 6.494, 0.847], [2.123, 0.257, 0.469], [7.374, 4.255, 7.371], [7.611, 5.584, 1.716], [5.15, 6.195, 7.558], [10.481, 4.81, 3.156], [2.266, 8.302, 9.755], [2.453, 6.325, 7.79], [6.969, 2.085, 5.742], [7.61, 2.345, 8.729], [3.521, 5.497, 5.386], [8.688, 1.183, 0.424], [7.048, 10.36, 1.897], [2.5, 1.676, 8.48], [2.569, 8.335, 6.491], [6.215, 7.959, 3.269], [4.489, 2.974, 4.371], [3.354, 8.889, 3.738], [4.773, 3.498, 7.239], [5.231, 1.299, 7.958], [3.524, 4.206, 9.26], [4.686, 8.891, 8.496], [0.945, 2.129, 3.717], [0.4, 1.46, 6.711], [8.337, 9.958, 5.028], [0.899, 2.497, 1.107], [9.548, 5.688, 6.587], [6.173, 4.24, 9.832], [8.943, 1.276, 3.388], [6.96, 10.334, 9.432], [1.814, 5.685, 0.04], [4.441, 6.564, 10.257], [7.312, 8.152, 0.709], [9.425, 3.546, 5.104]]}}, "run_times": ["melt and quench on the learned potential PET-MAD-S 1.6 (with VASP's single points, to correct its pressure), 6 runs (102 atoms): 8,475 to 8,692 s each on 4 vCPUs (AMD EPYC).", "r²SCAN+rVV10 relaxation in VASP, 6 runs (102 atoms): 440 to 662 s each on 16 vCPUs (AMD EPYC).", "r²SCAN response to a field in VASP, 4 runs (102 atoms): 1,467 to 1,850 s each on 16 vCPUs (AMD EPYC).", "r²SCAN+rVV10 force constants in VASP, 4 runs (102 atoms): 734 to 1,517 s each on 16 vCPUs (AMD EPYC).", "r²SCAN+rVV10 elastic constants in VASP, 6 runs (102 atoms): 954 to 2,799 s each on 16 vCPUs (AMD EPYC).", "HSE06 levels in VASP, 4 runs (102 atoms): 139 to 332 s each on 16 vCPUs (AMD EPYC, Intel Xeon).", "r²SCAN optical spectrum in VASP, 4 runs (102 atoms): 647 to 850 s each on 16 vCPUs (AMD EPYC)."]}